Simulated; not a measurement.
{"subject": "Segregation of Al in place of W to the coincidence interface of tetragonal WSi2(110) with N-terminated TiN(111)", "series": ["Guests in place of W at the coincidence interface of tetragonal WSi2(110) with N-terminated TiN(111), in which the guest changes", "Al in place of W at the interfaces of WSi2 (C11b), in which the other material or the faces that meet changes"], "method": "Plane-wave PAW r²SCAN, at a cutoff of 510 eV, with no spin–orbit coupling, zero-point energy or entropy. The periodic cell has 141 sites and one guest for every 0.71 nm² of the interface, 9.0 Å from its images. Its size is fixed, and its second interface, whose atoms are held, is 14.3 Å away across the WSi2. The learned potential PET-MAD proposed forms at the interface from 41 starts. r²SCAN relaxed 4 of those forms, mostly the likeliest to be lowest. The perfect crystal, in a cell of 81 sites, was searched likewise. Throughout, the perfect crystal included, the guest replaces one W atom. It may prefer another sort of site, which isn't compared here. A guest beside a vacancy wasn't tried, and a large one may lie lower there. Nor was it tried on the sites of the TiN or inside that, where it may lie lower. Relaxations ran to 0.015 eV/Å, looser than the program's default, on 6 k-points with a Gaussian smearing of 0.25 eV. Each energy is a single point on 35 k-points, at a smearing of 0.15 eV, with a search for lower electronic states, extrapolated to no smearing. In those the program solves a few k-points and interpolates to the rest, which isn't its default, and the search's trials take a coarser mesh. The other cells' meshes are about as dense. The other methods are such single points on r²SCAN's lowest structures, scaled to their own volume of WSi2: PBEsol (480 eV, lengths × 0.9988) and RPBE (480 eV, lengths × 1.011). Neighbours are an element's atoms up to 1.25 times as far as its nearest. A segregation energy is a form's energy less that of the guest's lowest form in the perfect crystal, so a negative one means that the interface binds it. The perfect crystal's lowest form was also relaxed in r²SCAN in a cell of 432 sites. That changes its lowest energy by -0.24 eV in r²SCAN, -0.17 eV in PBEsol and -0.18 eV in RPBE, and the segregation energies count from there. Whether the guest would dissolve or precipitate isn't tested.", "known_errors": "In our tests on 6 cases at interfaces, twice the area moved the lowest segregation energy by 0.04 eV on average (8% of the mean size, and at most 0.11 eV), and the change in the work of separation by 0.07 eV on average (8% of the mean size, and at most 0.18 eV). Harder searches on other potentials found a form over 0.05 eV lower, in the bulk or at the interface, in none of 20 random cases, and on the faces in 4 of 20. None of those tests had a compound wire or SiO2. In MoSi2 and WSi2 a defect's energy can converge slowly with the cell's size. So a weak binding's sign may differ at a lower coverage. ", "lab_check": "Too few measurements could be compared to pass or fail our segregation energies at interfaces. Against the only one, a loosely measured enthalpy at Al's interface with Al₂O₃, r²SCAN bound the guest too weakly, by 57% of the measured size.", "clean_interface": {"method": "r²SCAN", "surface_cells_of_wire_and_partner": [4, 9], "angle_between_their_shortest_lattice_vectors_deg": 0.2, "wire_strain_percent": 0, "partner_principal_strains_percent": [1.2, 0.4], "wire_thickness_A": 14.3, "partner_thickness_A": 9.5, "wire_atoms_in_a_full_layer": 12, "wire_atoms_added_at_the_interface": 6, "wires_outer_layers": [{"atoms": 6, "spacing_from_the_partners_first_layer_A": 1.13}, {"atoms": 12, "spacing_from_the_partners_first_layer_A": 3.4}], "pairs_across_the_interface": {"Si-N": {"shortest_A": 1.7, "within_2.18_A": {"pairs_per_nm2": 12.7, "mean_A": 1.81}}, "Si-Ti": {"shortest_A": 2.63, "within_3.25_A": {"pairs_per_nm2": 14.1, "mean_A": 2.88}}, "W-N": {"shortest_A": 2.03, "within_2.8_A": {"pairs_per_nm2": 8.5, "mean_A": 2.15}}, "W-Ti": {"shortest_A": 2.76, "within_3.86_A": {"pairs_per_nm2": 8.5, "mean_A": 2.94}}}, "work_of_separation_J_m2": 3.21, "parted_face": "The faces keep the interface's own arrangement or number of atoms, so they aren't both perfect.", "work_of_adhesion_against_a_perfect_face_J_m2": 2.51, "work_of_parting_one_layer_within_the_wire_J_m2": 4.5, "found_by": "learned potentials' searches over translations and the number of the wire's formula units, with the lowest forms relaxed in r²SCAN. The orientation and termination were chosen, and the interface was kept sharp."}, "in_the_perfect_crystal": [{"form": "in place of W", "r²SCAN": {"site_without_the_guest": {"neighbours": "10 Si at a mean 2.61 Å and 4 W at a mean 3.21 Å", "Voronoi_volume_A3": 13.4}, "guest_to_neighbours_A": {"Si": [2.61, 2.61, 2.66, 2.66, 2.66, 2.66, 2.66, 2.66, 2.66, 2.66], "W": [3.21, 3.21, 3.22, 3.22]}, "guest_Voronoi_volume_A3": 13.9, "largest_move_of_the_host_A": 0.06, "guest_Bader_charge_e": 2.17}}], "at_the_interface": [{"form": "off its site, 0.3 Å from the plane, towards the TiN, with one W site (the tightest) left empty 3.2 Å away", "such_places_per_nm2": 1.41, "r²SCAN": {"site_without_the_guest": {"neighbours": "3 N at a mean 2.15 Å, 4 Si at a mean 2.63 Å and 3 W at a mean 2.99 Å", "Voronoi_volume_A3": 12.7}, "guest_off_that_site_A": 3.24, "guest_to_neighbours_A": {"N": [1.95, 1.95, 1.96], "Si": [2.59, 2.7, 2.97, 2.97]}, "guest_Voronoi_volume_A3": 12.9, "largest_move_of_the_host_A": 0.25, "guest_Bader_charge_e": 2.26, "segregation_energy_eV": -4.53}}, {"form": "off its site, 0.2 Å from the plane, towards the TiN, with one W site left empty 3.1 Å away", "such_places_per_nm2": 1.41, "r²SCAN": {"site_without_the_guest": {"neighbours": "3 N at a mean 2.15 Å, 5 Si at a mean 2.78 Å, 3 W at a mean 3.06 Å and 3 Ti at a mean 2.89 Å", "Voronoi_volume_A3": 12.8}, "guest_off_that_site_A": 3.07, "guest_to_neighbours_A": {"N": [1.94, 1.95, 2.03], "Si": [2.5, 2.68, 2.76, 2.89]}, "guest_Voronoi_volume_A3": 12.6, "largest_move_of_the_host_A": 1.41, "guest_Bader_charge_e": 2.34, "segregation_energy_eV": -3.7}}, {"form": "in place of W, 2.0 Å from the plane (the roomiest site)", "such_places_per_nm2": 1.41, "r²SCAN": {"site_without_the_guest": {"neighbours": "9 Si at a mean 2.62 Å and 4 W at a mean 3.23 Å", "Voronoi_volume_A3": 14.1}, "guest_to_neighbours_A": {"Si": [2.49, 2.64, 2.68, 2.7, 2.7, 2.73, 2.73, 2.75, 2.75], "W": [3.14, 3.17, 3.19, 3.38], "N": [3.43, 3.58, 3.91]}, "guest_Voronoi_volume_A3": 15.0, "largest_move_of_the_host_A": 0.11, "guest_Bader_charge_e": 1.97, "segregation_energy_eV": -0.19}}], "lowest_form": {"segregation_energy_eV": {"r²SCAN": -4.53, "PBEsol": -4.16, "RPBE": -3.98}, "agreement": "The methods agree on the sign. In r²SCAN, PBEsol and RPBE the interface binds the guest. They span 0.55 eV, or 12% of the largest."}, "cohesion": {"method": "The cell is parted between its two materials by 13 Å of vacuum, with a dipole correction, and relaxed. The change in the work of separation is the guest's energy on the faces less that in its lowest form at the interface (Rice and Wang's measure), so a positive one strengthens it and a negative one embrittles it. This is ideal brittle parting, with no plasticity, and it matters only as far as the guest gathers there. r²SCAN relaxed 2 of the potential's forms on the faces. The two materials stay joined at the cell's second interface.", "lab_check": "This sort missed its lab check, of the sign of a guest's effect on adhesion. With the guest in the lowest form that counted on either face, r²SCAN (in some cases r²SCAN+rVV10) had the right sign in 12 of 13 cases where it lowers a measured adhesion, and in 6 of 11 where it raises one (3 of 11 before we found values on oxides' faces unsound, and stopped counting them). With the guest kept on the wire's face those were 9 of 13 and 9 of 11. Most of the measurements are loose, and a bare face can be far more reactive than a real one.", "doubts": ["Some of these results are doubtful; see the notes after them."], "with_the_guest_on_the_face_of_the_wire": {"form": "in place of W, 0.4 Å beneath the outermost plane of the face of WSi2, though open to the vacuum", "r²SCAN": {"site_without_the_guest": {"neighbours": "4 Si at a mean 2.46 Å and 3 W at a mean 2.82 Å"}, "guest_off_that_site_A": 0.32, "guest_to_neighbours_A": {"Si": [2.44, 2.55, 2.58, 2.62], "W": [2.61, 3.03]}, "largest_move_of_the_host_A": 0.33, "guest_Bader_charge_e": 1.59, "change_in_work_function_eV": -0.02}}, "with_the_guest_on_the_face_of_the_other_material": {"form": "0.9 Å beyond the outermost plane of the face of TiN, with one W site left empty on the other face", "r²SCAN": {"site_without_the_guest": {"neighbours": "4 Si at a mean 2.46 Å and 3 W at a mean 2.82 Å"}, "guest_to_neighbours_A": {"N": [1.83, 1.83, 1.84]}, "largest_move_of_the_host_A": 1.36, "guest_Bader_charge_e": 2.3, "change_in_work_function_eV": -1.98}}, "notes_on_the_results": {"doubts": ["So its faces are metastable, and the value of a guest that disturbs them is unsure by up to about 0.8 eV."]}}, "structure": {"about": "The lowest form at the interface, relaxed in r²SCAN, in Å, from the guest outwards. The interface is normal to z.", "cell": [[9.029, 0.0, 0.0], [4.46, 7.851, 0.0], [0.211, 0.855, 23.809]], "atoms": "Al 0.00 0.00 0.00; N -1.40 -0.83 1.07; N 0.14 1.70 0.95; N 1.55 -0.74 0.95; Si -2.20 -1.30 -0.41; Si 1.07 0.68 -2.38; W -1.15 -0.61 -2.41; Ti -1.57 0.99 2.18; Ti 0.11 -1.90 2.14; Ti 1.52 0.87 2.37; Si 2.97 -0.04 0.02; Si 1.44 2.60 0.02; Si 1.06 -2.00 -2.35; Si -1.26 1.99 -2.34; N 2.83 1.64 0.80; N 0.03 0.00 3.41; N -3.06 1.88 1.08; N 0.14 -3.61 1.08; W 3.31 -0.61 -2.37; Ti -3.02 -1.77 2.16; Ti -0.03 3.49 2.20; Ti 3.02 -1.77 2.21; W 1.05 3.26 -2.36; Si -1.14 -3.27 -2.33; Si -3.45 0.70 -2.33; N -2.98 0.01 3.37; N -1.44 -2.63 3.37; Si 3.31 1.98 -2.39; N -1.45 2.60 3.47; N 1.56 -2.59 3.46; N 1.53 2.61 3.46; N 3.05 0.01 3.44; Si -3.48 -1.96 -2.36; Si -0.08 0.02 -4.66; N -4.66 -0.75 0.99; N -2.94 -3.72 1.01; Ti -1.43 -0.88 4.58; Ti 1.56 -0.88 4.63; Ti 0.04 1.77 4.65; W -4.39 -2.56 -0.04; Ti 3.04 3.51 2.22; Ti 4.58 0.88 2.18; Si 2.18 -1.29 -4.60; Si -0.10 2.64 -4.59; W 2.16 1.32 -4.66; W -0.08 -2.60 -4.64; Si -2.33 -1.29 -4.63; W -2.35 1.32 -4.64; Ti 0.08 -3.49 4.63; Ti -2.99 1.76 4.66; Ti 3.05 1.74 4.69; N -1.45 0.86 5.84; N 0.05 -1.74 5.85; N 1.55 0.87 5.86; N -4.43 -2.61 3.42; Si 5.37 3.11 -0.04; N 4.52 2.61 3.44; Si 4.41 0.02 -4.60; Si 2.20 -3.91 -4.62; Si -2.32 -3.91 -4.60; Ti -4.47 -0.83 4.64; Ti -2.91 -3.51 4.64; N -2.93 -1.74 5.85; N 3.09 -1.74 5.86; N 0.05 3.50 5.90; W 5.52 3.27 -2.44; Si 4.40 2.63 -4.64; Si -5.73 -3.29 -2.15; N -5.93 -3.47 1.10; W -4.59 -2.60 -4.60; Si 1.03 0.68 -6.91; W -1.23 -0.63 -6.91; Ti 0.06 -0.01 7.09; Si 1.03 -1.95 -6.90; Si -1.25 1.98 -6.89; N 3.05 3.50 5.87; N 4.57 0.87 5.90; Ti 6.20 3.58 2.30; W 3.28 -0.64 -6.90; Ti -2.97 0.02 7.08; Ti 1.58 -2.62 7.06; Ti -1.41 -2.61 7.11; W 1.00 3.30 -6.89; Si -1.20 -3.24 -6.91; Ti 3.10 0.02 7.10; Ti -1.48 2.61 7.15; Si -3.49 0.68 -6.89; Ti 1.57 2.61 7.19; Si 3.26 1.98 -6.91; Si -3.49 -1.95 -6.89; N 0.05 1.62 8.14; Ti -5.93 -3.49 4.64; N 1.57 -0.87 8.24; N -1.41 -0.86 8.31; Ti 4.56 2.59 7.09; N -2.91 1.76 8.16; Ti -4.42 -2.59 7.23; N 3.06 1.77 8.17; N 0.11 -3.47 8.31; N 6.06 3.50 5.86; Si -0.13 0.01 -9.19; N -4.42 -0.89 8.16; N -2.82 -3.43 8.19; W 5.51 3.29 -6.90; W 2.12 1.34 -9.16; Si 2.14 -1.29 -9.17; Si -5.72 -3.25 -6.90; Si -0.13 2.65 -9.16; W -0.10 -2.59 -9.19; W -2.39 1.33 -9.16; Si -2.35 -1.28 -9.19; Si 0.08 1.07 9.87; W 0.09 -1.72 9.80; Si 4.37 0.01 -9.17; Si 2.28 -0.45 9.91; Si -2.16 -0.45 9.96; Si 2.15 -3.90 -9.18; Si -2.35 -3.90 -9.16; Si 4.39 2.65 -9.20; W -4.62 -2.60 -9.16; W -2.26 2.16 10.17; Si -2.29 -3.11 9.93; Si 2.52 -3.12 9.87; W 2.37 2.15 10.19; N -6.04 -3.43 8.14; Si 0.02 3.49 10.36; W -4.44 -1.65 10.21; Si 4.58 0.89 10.32; Si 4.55 3.54 9.96; Si 1.00 0.65 -11.45; W -1.26 -0.64 -11.46; Si -1.30 1.98 -11.38; Si 0.97 -1.95 -11.58; W 3.24 -0.64 -11.38; W 0.98 3.30 -11.39; Si -3.52 0.69 -11.40; Si -1.22 -3.23 -11.52; Si 3.23 2.00 -11.44; Si -3.50 -1.95 -11.44; W 5.47 3.30 -11.46; Si -5.77 -3.22 -11.45"}, "run_times": ["relaxations with the learned potential PET-MAD, which propose the guest's sites, 3 runs (81 to 141 atoms): 50 to 269 s each on 16 vCPUs (AMD EPYC, Intel Xeon).", "r²SCAN relaxation, 14 runs (81 to 141 atoms): 34 to 1,702 s each on 8 vCPUs (AMD EPYC, AMD EPYC 9755, Intel Xeon).", "r²SCAN single point, with a search for lower electronic states, in the DFT code, 4 runs (81 atoms): 164 to 579 s each on 8 vCPUs (AMD EPYC, Intel Xeon).", "PBEsol stresses of the perfect crystal, for its lattice, in the DFT code (3 atoms): 22 s on 16 vCPUs (AMD EPYC).", "PBEsol single point, with a search for lower electronic states, in the DFT code, 4 runs (81 atoms): 87 to 263 s each on 8 vCPUs (AMD EPYC, Intel Xeon).", "RPBE stresses of the perfect crystal, for its lattice, in the DFT code (3 atoms): 25 s on 16 vCPUs (AMD EPYC).", "RPBE single point, with a search for lower electronic states, in the DFT code, 4 runs (81 atoms): 98 to 252 s each on 8 vCPUs (AMD EPYC).", "r²SCAN single point, with a search for lower electronic states, in the DFT code, 5 runs (141 atoms): 381 to 1,907 s each on 16 vCPUs (AMD EPYC, Intel Xeon).", "PBEsol single point, with a search for lower electronic states, in the DFT code (141 atoms): 218 s on 16 vCPUs (AMD EPYC).", "PBEsol single point, with a search for lower electronic states, in the DFT code, 2 runs (141 atoms): 27 to 34 s each on one H200.", "RPBE single point, with a search for lower electronic states, in the DFT code (141 atoms): 243 s on 16 vCPUs (AMD EPYC).", "RPBE single point, with a search for lower electronic states, in the DFT code, 2 runs (141 atoms): 31 to 38 s each on one H200.", "r²SCAN single point, with a search for lower electronic states, in the DFT code (141 atoms): 55 s on one H200.", "r²SCAN single point, with a search for lower electronic states, in the DFT code, in which at least one calculation stopped for want of memory (141 atoms): 1,312 s on 16 vCPUs (AMD EPYC).", "r²SCAN single point, with a search for lower electronic states, in the DFT code, 3 runs (141 to 432 atoms): 51 to 136 s each on one H100.", "PBEsol single point, with a search for lower electronic states, in the DFT code, 4 runs (141 to 432 atoms): 29 to 41 s each on one H100.", "RPBE single point, with a search for lower electronic states, in the DFT code, 4 runs (141 to 432 atoms): 29 to 48 s each on one H100.", "r²SCAN relaxation (432 atoms): 15 s on one H100."]}